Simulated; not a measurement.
{"formula": "Rb2USb2S6", "space_group": "C2/m", "property": "magnetic ground state among collinear orders", "method": {"name": "r²SCAN+rVV10", "program": "dft", "known_error": "On compounds of Ce, Yb and the actinides in our tests, it told rightly whether a magnet has a net moment or is an antiferromagnet in 29 of 41, and gave moments to 30 of 43 that have no magnetic order. Its competing phases and elements may have used any of our builds. Put on one zero, their energies agreed within 0.13 meV per atom in nine of ten, but about one magnetic run in fifty ended in another state."}, "notes": ["The moments are spins alone, and a site's is that within a sphere whose radius is about 0.4 of its atom's shortest bond.", "A label such as S1 counts that element's sites, in the structure's order.", "A partly filled 5f shell has several states in r²SCAN, and a calculation can end in one that is up to 0.1 eV per atom above the lowest, with another gap and another ranking of the magnetic orders.", "The moments on uranium are the spins alone, without the orbital moment, which opposes the spin and is usually as large or larger. The real moments on uranium, and their order, may be quite different, or they may vanish.", "r²SCAN puts the filled 5f levels of uranium too high and the empty ones too low, so the real gap may be much wider than r²SCAN's.", "The ground state leaves out spin–orbit coupling, which may narrow its gap.", "The nearest spins form triangles, whose three spins can't all be opposed. So a non-collinear order, which this search leaves out, may be lower."], "caution": "Some of these results are doubtful; see the notes after them.", "values": {"magnetic_order": "antiferromagnetic", "kind_of_order_is_decided_in_this_method": false, "net_moment_μB_per_formula_unit": 0.0, "site_moments_μB": {"U": [1.9, -1.9], "S1": [0.04, -0.04]}, "list_of_orders": [{"order": "the ground state's order (spins opposed in 2/3 of the U–U pairs at 6.98 Å and none at 8.08 Å)", "energy_meV_per_magnetic_atom": -1.5}, {"order": "spins opposed in 2/3 of the U–U pairs at 6.98 Å and all at 8.08 Å", "energy_meV_per_magnetic_atom": -1.5}, {"order": "spins opposed in none of the U–U pairs at 6.98 Å and all at 8.08 Å", "energy_meV_per_magnetic_atom": 0.0}, {"order": "parallel spins", "energy_meV_per_magnetic_atom": 0}]}, "structure": {"cell": {"a": 6.981, "b": 12.092, "c": 8.076, "beta": 107.12}, "sites": [["Rb", "4g", 0, 0.1693, 0], ["U", "2c", 0, 0, 0.5], ["Sb", "4h", 0, 0.3301, 0.5], ["S", "4i", 0.2581, 0, 0.3108], ["S", "8j", 0.229, 0.1665, 0.6896]], "relaxed_in": "r²SCAN+rVV10", "starting_structure": "a calculated one from the Alexandria database"}, "ground_state": {"method": "r²SCAN+rVV10", "program": "dft", "energy_above_hull_meV_per_atom": 47}, "notes_on_the_results": {"notes": ["By their coarse meshes of k-points, the list's energies can be several meV off.", "The magnetic order is undecided, since the lowest states are too close to rank with confidence. One of them has a net moment of 2.0 μB per formula unit, and the values are for another. Spins are opposed in 2/3 of the U–U pairs at 6.98 Å and in none at 8.08 Å. The spins form alternating (010) layers, 6.0 Å apart. With its spins parallel, the net moment is 2.00 μB per formula unit, which counts the spin outside the spheres too.", "This is the lowest state found from seven collinear starts. The list's distances and energies, per U, are from rougher runs with fewer k-points, on the structure relaxed from parallel spins. With the full k-points, and relaxed only where that promised a gain, this state lies 0.4 meV per U below parallel spins. Relaxing this order promised next to no gain, so its structure is the one to which the parallel start relaxed. In the rougher runs, an opposed order at −1.4 meV per U has a gap in r²SCAN+rVV10 that is 0.11 eV wider than parallel spins'. The list leaves out the state without moments, which lies at +1291.", "A further run with spin–orbit coupling isn't counted, since we couldn't show that it has the same state of the electrons.", "The electrons can settle in several states here, whose bands differ. The runs for the bands were checked against the state that gives the energy, by their energy and their gap on its k-mesh.", "A further start on the same structure and k-points, with the DFT code's light search for a lower state, ended 1.5 meV per atom higher. That search tries few states, and is no full test of this one's stability, so there may be a lower one, with other bands."]}}